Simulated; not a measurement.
{"formula": "KNpF8", "space_group": "P4/nmm", "property": "electric field gradients and quadrupole couplings", "method": {"name": "r²SCAN", "program": "dft", "known_error": "In our tests on 74 crystals, 83 quadrupole couplings of various elements lay typically 10% from the measured ones, and within 25% four times in five, though small ones can be far off."}, "notes": ["The gradients are for atoms at rest. Vzz is the tensor's principal value of largest size. A coupling is the size of eQVzz/h, for the isotope's tabulated quadrupole moment Q (Stone, IAEA, INDC(NDS)-0833, 2021). A site's number counts its element's sites in the structure's order. The gradients are calculated with harder PAW data than usual, which can change the gradients at elements other than Np by about a tenth.", "Spin–orbit coupling is left out, which can move the gradients at and beside Np. In our tests it moved some heavy elements' by next to nothing, and Bi's in Bi₂Se₃ by over half.", "The remaining notes are on the crystal's structure and ground state.", "Where empty 5f levels set the gap, that in r²SCAN can be far narrower than a hybrid functional's, and we haven't tested it against measurement.", "With spin–orbit coupling a gap in r²SCAN is usually too narrow, so it needn't be nearer the real one than the gap without."], "structure": {"origin_choice": 2, "cell": {"a": 7.464, "c": 5.251}, "sites": [["K", "2a", 0.75, 0.25, 0], ["Np", "2c", 0.25, 0.25, 0.4091], ["F", "8i", 0.25, 0.0187, 0.6233], ["F", "8j", 0.0885, 0.0885, 0.185]], "relaxed_in": "r²SCAN", "starting_structure": "a guess, made by putting other elements into another crystal's structure, and relaxing or resizing it with learned potentials"}, "values": {"sites": {"K": {"Vzz_1e21_V_per_m2": 0.67, "asymmetry": 0.0, "isotope": "39K", "quadrupole_coupling_size_MHz": 0.975, "highest_NQR_line_MHz": 0.488}, "Np": {"Vzz_1e21_V_per_m2": 65.2, "asymmetry": 0.0, "Vzz_axis": "along c"}, "F1": {"Vzz_1e21_V_per_m2": 9.35, "asymmetry": 0.15}, "F2": {"Vzz_1e21_V_per_m2": 9.37, "asymmetry": 0.01}}}, "ground_state": {"method": "r²SCAN", "program": "dft", "energy_above_hull_meV_per_atom": 5, "magnetic_order": "none"}, "run_times": {"this_property": ["r²SCAN single point with electric field gradients (20 atoms, 175 k-points, 800 eV cutoff): 2.1 min on 4 vCPUs (Intel Xeon)."]}}